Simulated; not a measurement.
{"material": "amorphous Zr₃₉Cu₃₃Ti₂₈", "nominal_atomic_percent": {"Cu": 33.0, "Ti": 28.0, "Zr": 39.0}, "how_its_cells_were_made": "The learned potential PET-MAD-S 1.6 cooled 6 melts of about 100 atoms (starting temperature 1600 to 2000 K) at 13 to 16 K/ps, with its pressure corrected to DFT's, to 45% of their starting temperature, and then to 300 K in a few ps. VASP, in r²SCAN at one k-point, without spin, then relaxed each glass's atoms and volume at 0 K. So fast a quench leaves more disorder than a real glass has, and the composition may really crystallise or unmix.", "cell": "Number 6 of 6. One cell's values scatter about the glass's.", "atoms_in_the_cell": {"Cu": 34, "Ti": 29, "Zr": 40}, "structure": {"method": "A learned potential's quench, relaxed in r²SCAN by VASP.", "cubic_cell_side_angstrom": 12.213, "positions_angstrom": {"Cu": [[10.93, 10.26, 9.02], [7.13, 7.15, 2.01], [3.8, 8.41, 5.85], [7.39, 9.88, 3.01], [11.54, 7.9, 9.29], [1.33, 11.13, 8.12], [10.58, 0.72, 2.26], [11.01, 5.84, 10.64], [9.41, 1.53, 6.4], [0.92, 1.32, 2.84], [4.4, 3.22, 0.65], [5.43, 11.4, 1.92], [9.28, 0.85, 8.77], [10.28, 9.62, 5.28], [5.19, 6.61, 6.6], [7.26, 1.51, 10.08], [6.18, 10.42, 11.78], [3.46, 10.76, 0.47], [10.14, 10.18, 2.52], [0.27, 5.68, 0.41], [1.91, 3.73, 0.75], [1.5, 0.09, 11.52], [11.01, 7.07, 5.61], [6.55, 0.25, 3.83], [7.09, 2.33, 0.17], [7.71, 9.49, 5.5], [7.24, 8.99, 9.84], [1.42, 7.53, 5.6], [11.12, 6.28, 2.95], [10.59, 3.98, 12.14], [2.86, 6.16, 7.26], [10.25, 3.26, 9.66], [5.34, 4.42, 4.69], [2.84, 1.23, 1.14]], "Ti": [[2.2, 8.21, 0.62], [1.67, 6.11, 2.44], [6.91, 4.68, 0.92], [8.69, 10.81, 7.61], [7.69, 5.04, 3.32], [4.45, 6.42, 9.13], [10.79, 11.32, 0.2], [5.3, 0.65, 11.96], [9.42, 6.11, 0.92], [1.57, 1.1, 5.7], [12.04, 9.08, 6.97], [8.36, 9.02, 0.65], [0.06, 1.66, 0.56], [5.33, 4.26, 7.36], [7.32, 6.31, 8.78], [8.87, 2.78, 2.23], [3.03, 2.13, 10.99], [1.9, 1.38, 8.53], [4.01, 11.49, 7.24], [3.05, 4.17, 9.3], [8.4, 4.78, 10.78], [5.93, 7.59, 4.27], [9.37, 7.74, 10.54], [3.37, 6.02, 4.75], [6.31, 11.55, 9.38], [11.31, 2.0, 4.6], [12.21, 8.45, 3.71], [2.0, 10.39, 5.63], [9.85, 5.54, 8.28]], "Zr": [[11.42, 8.19, 0.59], [9.22, 8.18, 7.45], [8.0, 12.01, 1.34], [9.01, 11.81, 4.48], [0.84, 9.81, 10.63], [5.23, 10.38, 4.75], [8.88, 10.91, 10.61], [12.11, 11.41, 4.07], [11.7, 2.89, 7.44], [4.75, 1.73, 8.55], [2.51, 8.71, 8.11], [5.13, 8.79, 1.54], [4.23, 8.75, 10.58], [2.46, 3.63, 6.59], [11.67, 3.81, 2.3], [3.61, 5.69, 11.88], [3.24, 12.08, 3.38], [5.94, 9.02, 7.61], [0.32, 5.95, 7.79], [8.02, 3.28, 8.07], [7.55, 2.71, 5.01], [4.48, 1.71, 5.48], [2.68, 3.28, 3.33], [3.52, 11.49, 10.04], [4.6, 5.71, 2.3], [0.52, 4.84, 4.91], [11.7, 0.59, 9.93], [2.86, 8.84, 3.31], [1.56, 6.79, 10.38], [9.49, 1.69, 11.65], [6.83, 0.29, 6.77], [11.38, 12.04, 6.84], [9.08, 7.86, 3.69], [9.97, 4.55, 4.99], [5.76, 2.35, 2.58], [0.98, 10.83, 1.5], [6.58, 7.03, 11.51], [7.69, 5.88, 6.07], [0.55, 3.63, 10.48], [5.74, 3.83, 10.44]]}}, "density": {"method": "The volume that VASP's r²SCAN gave after the learned potential's quench.", "known_error": "Against 31 measured amorphous metals it was 3% high on average, and its root-mean-square error in a change was 9%.", "g_per_cm3": 6.56}, "resistivity": {"method": "Calculated by the Kubo–Greenwood formula, in r²SCAN without spin, by our plane-wave PAW DFT code, at 500 eV on a shifted 3×3×3 mesh. The formula's delta function is broadened to a half-width of 0.1 eV at 1/e of its height. The conductivity is averaged over the axes. The structure is VASP's relaxed one, with no thermal motion, so the temperature enters only by the Fermi function. Spin–orbit coupling, localisation beyond the cell, and a real sample's impurities, voids and surfaces are left out.", "known_error": "It narrowly missed our bar on 93 measured amorphous metals with under 40% of Mn, Fe and Co. It was about 10% low on average, and the root-mean-square error of the logarithm was 26% (32% among films), against 53% for one constant. By a split made afterwards, the 71 that are based on transition metals give 21% against 28%, with 83% of clearly different pairs in the right order, where our bar is 85%. All ten that measure over 300 µΩ cm came out at 0.4 to 0.7 of that. Only one of the 93 held nitrogen, and none was a boride or phosphide of an early transition metal.", "cautions": ["Some of these results are doubtful; see the notes after them."], "at_300_k_microohm_cm": 172.0, "at_other_broadenings_microohm_cm": {"0.05 eV": 189.0, "0.2 eV": 165.0, "0.4 eV": 158.0}, "notes_on_the_results": {"cautions": ["In this cell, the program found no broadening at which the conductivity is level at 300 K.", "Among the checked alloys that were calculated at 100 to 200 µΩ cm, one constant did as well as this method (22%), so a small difference from another such alloy may not be real."]}}, "density_of_states": {"method": "Our sums over the same levels, in r²SCAN without spin, by our plane-wave PAW DFT code, each broadened by exp(−x²/s²) with s = 0.15 eV, and counting both spins.", "known_error": "It wasn't checked against measurements. A measured Sommerfeld coefficient is larger than the bare one, by the electrons' coupling to vibrations and spins.", "at_the_fermi_level_per_ev_and_atom": 1.0}, "run_times": ["r²SCAN ground state and Kubo–Greenwood sums in our DFT code (103 atoms): 447 s on 16 vCPUs (AMD EPYC)."]}